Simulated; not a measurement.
{"formula": "La4Rh3", "space_group": "I-43d", "property": "dilute substitutional solute", "of": {"solute": "In"}, "method": {"name": "r²SCAN supercell, relaxed in a fixed cell and corrected for its strain", "program": "dft", "known_error": "In pure non-magnetic metals, plain r²SCAN missed 22 measured heats of solution by 0.13 eV on average and up to 0.5, 32 changes of volume by 0.6 Å³ and up to 3.8, with transition metals' the worst, and 18 bindings with a vacancy by 0.07 eV and up to 0.2, and all three heats at saturation were 0.3 to 0.7 eV too high; no compound was checked."}, "notes": ["One atom of In took the place of one of Rh or La in a supercell of 56 atoms that repeats every 12.7 Å, and the atoms were relaxed in the fixed cell. Each of two unlike sites was calculated."], "structure": {"cell": {"a": 8.989}, "sites": [["La", "16c", 0.0535, 0.0535, 0.0535], ["Rh", "12a", 0.375, 0, 0.25]], "relaxed_in": "r²SCAN", "starting_structure": "a measured one from the Crystallography Open Database"}, "values": {"replaces": "Rh", "heat_of_solution_from_its_element_eV": -0.44, "chemical_potential_of_the_replaced_atom_for_that_heat_from_its_element_eV": -1.44, "heat_of_solution_at_saturation_eV": 0.73, "change_of_volume_Å3_per_solute_atom": 15.7}, "ground_state": {"method": "r²SCAN", "program": "dft", "energy_above_hull_meV_per_atom": 0, "magnetic_order": "none"}, "notes_on_the_results": {"notes": ["Its heat of solution on Rh is −0.44 eV, counted from tetragonal In (space group I4/mmm), so dissolving it gives off heat. That is for the growth of the host that favours the solute most, with a chemical potential, counted from the element at 0 K, of −1.44 eV for Rh, in equilibrium with solid La₅Rh₃ from Alexandria. The heat would be 0.12 eV on La, in the growth that favours each. So those differences needn't be site preferences. The In prefers the site of Rh to that of La by 0.63 eV where the host is grown poorest in Rh, and the site of Rh to that of La by 0.47 eV where it is poorest in La. At saturation the heat on Rh is 0.73 eV, with chemical potentials, counted from the elements at 0 K, of −1.08 eV for In and −1.35 eV for Rh, in equilibrium with solid La₁₁Rh₄In₉ from Alexandria and solid La₁₂Rh₇In (structure by analogy). That heat depends on how stable solid La₁₁Rh₄In₉ and solid La₁₂Rh₇In really are, for which only a predicted structure was used. The higher the heat at saturation, the less dissolves.", "With the In on Rh, relaxing moves the nearest atoms: 4 La by 0.30 Å outwards. The In stays on the site, and as nearest neighbours has 8 La at 3.15 to 3.44 Å. By the cell's stress and the host's bulk modulus, each atom of In would swell the crystal by 15.7 Å³, or 61% of a mean atom's volume. For the fixed cell's strain, 0.03 eV has been taken off its energy there. For a large misfit, larger cells changed the heats by up to 0.2 eV in our three tests, and may change them by more. This state has no moments, and no run started with one on the solute.", "On La the In would change the volume by −10.6 Å³, ends 0.62 Å off the site, and has 6 Rh at 2.79 to 2.95 Å and 1 La at 3.34 Å.", "No site between the atoms was calculated. Each cell was relaxed again after the In had been pushed 0.3 Å off its place, so that no symmetry could hold it. That gained no more than 0.02 eV. A lower form may still have been missed. Zero-point motion and the entropy of vibrations are left out."]}, "run_times": {"this_property": ["Choice of a supercell: 3 s on 16 vCPUs (AMD EPYC).", "r²SCAN single point, 3 runs (14 atoms, 500 k-points): 41 to 45 s each on 4 vCPUs (AMD EPYC), summing to 2.1 min.", "r²SCAN single point, 4 runs (56 atoms): from 63 s (16 k-points, spin-polarised) to 2.6 min (5×5×5 k-mesh) on 16 vCPUs (AMD EPYC), summing to 7.2 min.", "r²SCAN relaxation in a fixed cell, 6 runs (56 atoms, 16 k-points): from 45 s (4 steps) to 2.9 min (6 steps) on 16 vCPUs (AMD EPYC), summing to 8.9 min.", "Together these used 4.5 vCPU-hours.", "Its runs, timed or not, include those on the perfect crystal, but not any shared ones behind its elements' energies and its competing phases."]}}